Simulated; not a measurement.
{"formula": "LaPtCu2", "space_group": "R3m", "property": "optical response and colour of a metal", "method": {"name": "r²SCAN", "program": "dft", "known_error": "In our tests on 21 metals, its reflectance near 633 nm missed the measured one by 4 percentage points in the median, but by 19 to 28 in copper, TiN and AuAl₂, and in an earlier test by 38 in VN."}, "notes": ["The spectrum is that of independent particles, without local fields or spin–orbit coupling. The free electrons' damping isn't calculated, but taken as 0.1 eV. The transitions between bands are smeared by 0.1 eV, and their lifetimes, which would smooth peaks and dips, are left out.", "A reflectance is a flat surface's at normal incidence, and the colour is that of its mirror reflection in daylight. They and ε are means over polarisations. The film is free-standing and has that mean ε, and the sunlight is AM1.5G. The sphere is far smaller than the wavelength, and a value for a range is a mean over photon energy.", "r²SCAN puts the filled d bands of Cu too high, so any transitions from them begin too low, in a true metal by some tenths of an eV. r²SCAN misplaces the f levels of La, so the transitions from or to them are unreliable.", "The lowest plasmon is taken as the first energy at which ε₁ rises through zero with an ε₂ under 2, or under 5 if that zero is sharp. The strongest peak of energy loss can lie far higher. Over 8 eV ε₁ often grazes zero, so the plasmon can be many eV wide, and another zero could have counted. Its energy hasn't been tested against measurement."], "values": {"unscreened_plasma_energy_of_free_electrons_eV": 4.01, "least_unscreened_plasma_energy_over_polarisations_eV": 2.65, "polarisation_of_plasmon_and_onset": "across c", "lowest_plasmon_eV": 8.8, "interband_onset_eV": null, "reflectance_percent": {"450 nm": 49, "550 nm": 53, "633 nm": 58, "650 nm": 58}, "permittivity_at_633_nm": {"ε1": -6.4, "ε2": 19}, "interband_ε2": {"0.5 eV": 85, "0.75 eV": 61, "1 eV": 32, "1.25 eV": 22, "1.5 eV": 21, "2 eV": 18, "3 eV": 10, "5 eV": 5.7}, "plasmonic_quality_−ε1/ε2_at_633_nm": 0.34, "colour_CIELAB": {"L*": 78, "a*": 2, "b*": 4, "C*": 5}, "sunlight_absorbed_by_an_opaque_piece_percent": 41, "daylight_through_a_10_nm_film_percent": 30, "width_of_hyperbolic_range_eV": 0.0, "absorption_of_a_small_sphere_in_water_um2_per_um3": {"400 to 700 nm": 17, "700 to 1350 nm": 6.0}, "mean_interband_ε2_from_800_to_2500_nm": 41}, "structure": {"cell": {"a": 4.267, "c": 14.817}, "sites": [["La", "3a", 0, 0, 0], ["Pt", "3a", 0, 0, 0.2078], ["Cu", "3a", 0, 0, 0.4965], ["Cu", "3a", 0, 0, 0.802]], "relaxed_in": "r²SCAN", "starting_structure": "a calculated one from the Alexandria database"}, "ground_state": {"method": "r²SCAN", "program": "dft", "energy_above_hull_meV_per_atom": 95, "magnetic_order": "none"}, "notes_on_the_results": {"notes": ["The free electrons' plasma energy is 4.01 eV (4.5 across c and 2.7 along c). The plasmon is given for light polarised across c, where the crystal conducts best. With the transitions between bands, the lowest plasmon lies at 8.80 eV, where that polarisation's ε₁ rises through zero and ε₂, with the free electrons' part, is 1.9.", "Up to 8 eV, the mean ε₂ of the transitions between bands has a local peak of 85 at 0.5 eV. For light polarised across c, the ε₂ of the transitions between bands is already over 1 at 0.3 eV, the lowest energy that is looked at, so no onset is given. A clear window, in which it stays under 1 just above the plasmon, is looked for only where the plasmon lies under 5 eV.", "At 633 nm, by axis, ε is −10 + 23i across c and 0.97 + 11i along c. Depending on the polarisation, it reflects 65% across c and 43% along c, a contrast of 22 points.", "The absorption of a small sphere of it in water has no strong, clear peak between 0.5 and 5 eV, but rises to 86 μm² per μm³ by 5 eV. The sphere's plasmon needs ε₁ near −3.5 and a small ε₂.", "From 1.23 eV to 4.03 eV, ε₁ is negative for one polarisation and positive for another. But to count as hyperbolic it has to be larger in size than ε₂ in both, and no such range is 0.05 eV wide. Within that stretch it comes nearest at 2.68 eV, where ε is −6.4 + 12i across c and 6.2 + 9.0i along c."]}, "run_times": {"this_property": ["r²SCAN single point with independent-particle optics (4 atoms, 700 k-points, 175-point k-mesh for the optics, 75 bands, k·p interpolation between the k-points): 42 s on 4 vCPUs (AMD EPYC)."]}}